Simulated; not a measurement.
{"series": "Core levels after adsorption of benzotriazole on monoclinic HfO₂(-111)", "what_changes": "how the surface is ended", "about": "These values are gathered from the members' own records, and the series may have further members that aren't given here. A pair of members is compared in the methods that have both. The methods disagree on it if two put it in opposite orders, each by more than any stated margin, and it's otherwise too close to tell if one is within that margin. Signs are counted likewise. A percentage is null where the mean size is within the margin. Agreement between methods doesn't show that they're right.", "quantities": [{"quantity": "N 1s binding energy from the clean face's vacuum level, in eV", "methods_and_checks": ["Plane-wave PAW DFT in VASP 6.6.1, as the difference of total energies with and without a core hole, corrected on a surface for the hole's periodic images. Each functional takes the same structure, which r²SCAN+rVV10 in our DFT code relaxed, mostly from a learned potential's proposal. Each element's binding energies are tied to one measured line, so the functionals' agreement on their size shows little, and it's their changes between members that test them. The runs have a frozen core, and on our test molecules r²SCAN's 2p shifts of Al, Si, P and S were on average 6 to 7% larger than all-electron PySCF's, by up to 0.6 eV, and some metals' were off by as large a share or more. A small shift whose initial- and final-state parts nearly cancel can be off by a larger one. A member with unlike atoms of an element gives the sort that its note names. Unless the quantity names an element, that atom can be of another element from one member to the next, as the one that binds comes first. Outside metals each face has its own zero, its vacuum level, so a change of binding energy between faces includes that of their potentials, and spectra wouldn't show it as it stands. Members can differ in their site and coverage, and their own records have the known errors."], "members": [{"member": "bare monoclinic HfO₂(-111)", "note": "1s of N in benzotriazole, bonded to N and C, and to Hf of the surface; its own record has a doubt; its sort is unchecked against measurements. Its energy was slow to settle, probably as electrons drifted into a level that the hole pulls down, so every functional's value may include some or all of that transfer.", "HSE06": 406.26, "PBEsol": 406.11}, {"member": "fluorinated monoclinic HfO₂(-111), with 18.3 F per nm²", "note": "1s of N in benzotriazole, bonded to 2 N, and to Hf of the surface; its sort is unchecked against measurements", "r²SCAN": 407.99, "HSE06": 408.15, "PBEsol": 407.98}, {"member": "hydroxylated monoclinic HfO₂(-111), with 2.3 terminal OH and 2.3 bridging OH per nm²", "note": "1s of N in benzotriazole, bonded to 2 N, and to Hf of the surface; its sort is unchecked against measurements", "r²SCAN": 406.05, "HSE06": 406.19}]}, {"quantity": "shift from free benzotriazole's N bonded to N and C, in eV", "methods_and_checks": ["Plane-wave PAW DFT in VASP 6.6.1, as the difference of total energies with and without a core hole, corrected on a surface for the hole's periodic images. Each functional takes the same structure, which r²SCAN+rVV10 in our DFT code relaxed, mostly from a learned potential's proposal. Each element's binding energies are tied to one measured line, so the functionals' agreement on their size shows little, and it's their changes between members that test them. The runs have a frozen core, and on our test molecules r²SCAN's 2p shifts of Al, Si, P and S were on average 6 to 7% larger than all-electron PySCF's, by up to 0.6 eV, and some metals' were off by as large a share or more. A small shift whose initial- and final-state parts nearly cancel can be off by a larger one. A member with unlike atoms of an element gives the sort that its note names. Unless the quantity names an element, that atom can be of another element from one member to the next, as the one that binds comes first. Outside metals each face has its own zero, its vacuum level, so a change of binding energy between faces includes that of their potentials, and spectra wouldn't show it as it stands. Members can differ in their site and coverage, and their own records have the known errors."], "members": [{"member": "bare monoclinic HfO₂(-111)", "note": "1s of N in benzotriazole, bonded to N and C, and to Hf of the surface; counted from free benzotriazole's N bonded to N and C; its own record has a doubt; its sort is unchecked against measurements. Its energy was slow to settle, probably as electrons drifted into a level that the hole pulls down, so every functional's value may include some or all of that transfer.", "HSE06": 0.95, "PBEsol": 0.85}, {"member": "fluorinated monoclinic HfO₂(-111), with 18.3 F per nm²", "note": "1s of N in benzotriazole, bonded to N and C, and to Hf of the surface; counted from free benzotriazole's N bonded to N and C; its sort is unchecked against measurements", "r²SCAN": 1.99, "HSE06": 2.01, "PBEsol": 1.92}, {"member": "hydroxylated monoclinic HfO₂(-111), with 2.3 terminal OH and 2.3 bridging OH per nm²", "note": "1s of N in benzotriazole, bonded to N and C; counted from free benzotriazole's N bonded to N and C; its sort is unchecked against measurements", "r²SCAN": -0.29, "HSE06": -0.28, "PBEsol": -0.32}]}, {"quantity": "C 1s binding energy from the clean face's vacuum level, in eV", "methods_and_checks": ["Plane-wave PAW DFT in VASP 6.6.1, as the difference of total energies with and without a core hole, corrected on a surface for the hole's periodic images. Each functional takes the same structure, which r²SCAN+rVV10 in our DFT code relaxed, mostly from a learned potential's proposal. Each element's binding energies are tied to one measured line, so the functionals' agreement on their size shows little, and it's their changes between members that test them. The runs have a frozen core, and on our test molecules r²SCAN's 2p shifts of Al, Si, P and S were on average 6 to 7% larger than all-electron PySCF's, by up to 0.6 eV, and some metals' were off by as large a share or more. A small shift whose initial- and final-state parts nearly cancel can be off by a larger one. A member with unlike atoms of an element gives the sort that its note names. Unless the quantity names an element, that atom can be of another element from one member to the next, as the one that binds comes first. Outside metals each face has its own zero, its vacuum level, so a change of binding energy between faces includes that of their potentials, and spectra wouldn't show it as it stands. Members can differ in their site and coverage, and their own records have the known errors."], "members": [{"member": "bare monoclinic HfO₂(-111)", "note": "1s of C in benzotriazole, bonded to N and 2 C; its sort is unchecked against measurements", "r²SCAN": 291.96, "HSE06": 292.06, "PBEsol": 291.98}, {"member": "fluorinated monoclinic HfO₂(-111), with 18.3 F per nm²", "note": "1s of C in benzotriazole, bonded to N and 2 C; its sort is unchecked against measurements", "r²SCAN": 292.74, "HSE06": 292.84, "PBEsol": 292.75}, {"member": "hydroxylated monoclinic HfO₂(-111), with 2.3 terminal OH and 2.3 bridging OH per nm²", "note": "1s of C in benzotriazole, bonded to N and 2 C; the mean of 1 at 290.96 and 1 at 291.34 in r²SCAN; its sort is unchecked against measurements", "r²SCAN": 291.15, "HSE06": 291.24, "PBEsol": 291.2}], "agreement": {"margin": 0.1, "all methods": {"on_each_member's_sign": {"agree": 3, "disagree": 0}, "on_each_pair's_order": {"agree": 3, "disagree": 0}}, "HSE06 against r²SCAN": {"on_each_member's_sign": {"agree": 3, "disagree": 0}, "on_each_pair's_order": {"agree": 3, "disagree": 0}, "mean_difference": 0.0967, "mean_absolute_difference_as_percent_of_the_mean_size": 0.0, "mean_absolute_difference_in_changes_between_members_as_percent_of_their_mean_size": 0.6}, "PBEsol against r²SCAN": {"on_each_member's_sign": {"agree": 3, "disagree": 0}, "on_each_pair's_order": {"agree": 3, "disagree": 0}, "mean_difference": 0.0267, "mean_absolute_difference_as_percent_of_the_mean_size": 0.0, "mean_absolute_difference_in_changes_between_members_as_percent_of_their_mean_size": 2.5}}}, {"quantity": "shift from free benzotriazole's C bonded to N and 2 C, in eV", "methods_and_checks": ["Plane-wave PAW DFT in VASP 6.6.1, as the difference of total energies with and without a core hole, corrected on a surface for the hole's periodic images. Each functional takes the same structure, which r²SCAN+rVV10 in our DFT code relaxed, mostly from a learned potential's proposal. Each element's binding energies are tied to one measured line, so the functionals' agreement on their size shows little, and it's their changes between members that test them. The runs have a frozen core, and on our test molecules r²SCAN's 2p shifts of Al, Si, P and S were on average 6 to 7% larger than all-electron PySCF's, by up to 0.6 eV, and some metals' were off by as large a share or more. A small shift whose initial- and final-state parts nearly cancel can be off by a larger one. A member with unlike atoms of an element gives the sort that its note names. Unless the quantity names an element, that atom can be of another element from one member to the next, as the one that binds comes first. Outside metals each face has its own zero, its vacuum level, so a change of binding energy between faces includes that of their potentials, and spectra wouldn't show it as it stands. Members can differ in their site and coverage, and their own records have the known errors."], "members": [{"member": "bare monoclinic HfO₂(-111)", "note": "1s of C in benzotriazole, bonded to N and 2 C; counted from free benzotriazole's C bonded to N and 2 C (the one at 291.17 eV in r²SCAN, 1.38, 1.40 and 1.41 Å from its heavy neighbours); its sort is unchecked against measurements. Of its like atoms that share a line, only the one with the hole gives the shift. They differ in the gas, so a step to another member can include a change of atom.", "r²SCAN": 0.78, "HSE06": 0.82, "PBEsol": 0.69}, {"member": "fluorinated monoclinic HfO₂(-111), with 18.3 F per nm²", "note": "1s of C in benzotriazole, bonded to N and 2 C; counted from free benzotriazole's C bonded to N and 2 C (the one at 291.17 eV in r²SCAN, 1.38, 1.40 and 1.41 Å from its heavy neighbours); its sort is unchecked against measurements. Of its like atoms that share a line, only the one with the hole gives the shift. They differ in the gas, so a step to another member can include a change of atom.", "r²SCAN": 1.57, "HSE06": 1.61, "PBEsol": 1.46}, {"member": "hydroxylated monoclinic HfO₂(-111), with 2.3 terminal OH and 2.3 bridging OH per nm²", "note": "1s of C in benzotriazole, bonded to N and 2 C; the mean of 1 at -0.21 and 1 at -0.46 in r²SCAN; counted from free benzotriazole's C bonded to N and 2 C (the one at 291.17 eV in r²SCAN, 1.38, 1.40 and 1.41 Å from its heavy neighbours) and free benzotriazole's C bonded to N and 2 C (the one at 291.79 eV in r²SCAN, 1.36, 1.39 and 1.41 Å from its heavy neighbours); its sort is unchecked against measurements", "r²SCAN": -0.33, "HSE06": -0.31, "PBEsol": -0.38}], "agreement": {"margin": 0.1, "all methods": {"on_each_member's_sign": {"agree": 3, "disagree": 0}, "on_each_pair's_order": {"agree": 3, "disagree": 0}}, "HSE06 against r²SCAN": {"on_each_member's_sign": {"agree": 3, "disagree": 0}, "on_each_pair's_order": {"agree": 3, "disagree": 0}, "mean_difference": 0.0333, "mean_absolute_difference_as_percent_of_the_mean_size": 3.7, "mean_absolute_difference_in_changes_between_members_as_percent_of_their_mean_size": 1.1}, "PBEsol against r²SCAN": {"on_each_member's_sign": {"agree": 3, "disagree": 0}, "on_each_pair's_order": {"agree": 3, "disagree": 0}, "mean_difference": -0.0833, "mean_absolute_difference_as_percent_of_the_mean_size": 9.3, "mean_absolute_difference_in_changes_between_members_as_percent_of_their_mean_size": 3.2}}}, {"quantity": "shift from free benzotriazole's N bonded to 2 N, in eV", "methods_and_checks": ["Plane-wave PAW DFT in VASP 6.6.1, as the difference of total energies with and without a core hole, corrected on a surface for the hole's periodic images. Each functional takes the same structure, which r²SCAN+rVV10 in our DFT code relaxed, mostly from a learned potential's proposal. Each element's binding energies are tied to one measured line, so the functionals' agreement on their size shows little, and it's their changes between members that test them. The runs have a frozen core, and on our test molecules r²SCAN's 2p shifts of Al, Si, P and S were on average 6 to 7% larger than all-electron PySCF's, by up to 0.6 eV, and some metals' were off by as large a share or more. A small shift whose initial- and final-state parts nearly cancel can be off by a larger one. A member with unlike atoms of an element gives the sort that its note names. Unless the quantity names an element, that atom can be of another element from one member to the next, as the one that binds comes first. Outside metals each face has its own zero, its vacuum level, so a change of binding energy between faces includes that of their potentials, and spectra wouldn't show it as it stands. Members can differ in their site and coverage, and their own records have the known errors."], "members": [{"member": "bare monoclinic HfO₂(-111)", "note": "1s of N in benzotriazole, bonded to 2 N, and to Hf of the surface; counted from free benzotriazole's N bonded to 2 N; its own record has a doubt; its sort is unchecked against measurements. Its energy was slow to settle, probably as electrons drifted into a level that the hole pulls down, so every functional's value may include some or all of that transfer.", "HSE06": 0.93, "PBEsol": 0.85}, {"member": "fluorinated monoclinic HfO₂(-111), with 18.3 F per nm²", "note": "1s of N in benzotriazole, bonded to 2 N, and to Hf of the surface; counted from free benzotriazole's N bonded to 2 N; its sort is unchecked against measurements", "r²SCAN": 1.83, "HSE06": 1.85, "PBEsol": 1.76}, {"member": "hydroxylated monoclinic HfO₂(-111), with 2.3 terminal OH and 2.3 bridging OH per nm²", "note": "1s of N in benzotriazole, bonded to 2 N, and to Hf of the surface; counted from free benzotriazole's N bonded to 2 N; its sort is unchecked against measurements", "r²SCAN": -0.11, "HSE06": -0.11, "PBEsol": -0.13}]}, {"quantity": "shift from free benzotriazole's N bonded to H, C and N, in eV", "methods_and_checks": ["Plane-wave PAW DFT in VASP 6.6.1, as the difference of total energies with and without a core hole, corrected on a surface for the hole's periodic images. Each functional takes the same structure, which r²SCAN+rVV10 in our DFT code relaxed, mostly from a learned potential's proposal. Each element's binding energies are tied to one measured line, so the functionals' agreement on their size shows little, and it's their changes between members that test them. The runs have a frozen core, and on our test molecules r²SCAN's 2p shifts of Al, Si, P and S were on average 6 to 7% larger than all-electron PySCF's, by up to 0.6 eV, and some metals' were off by as large a share or more. A small shift whose initial- and final-state parts nearly cancel can be off by a larger one. A member with unlike atoms of an element gives the sort that its note names. Unless the quantity names an element, that atom can be of another element from one member to the next, as the one that binds comes first. Outside metals each face has its own zero, its vacuum level, so a change of binding energy between faces includes that of their potentials, and spectra wouldn't show it as it stands. Members can differ in their site and coverage, and their own records have the known errors."], "members": [{"member": "bare monoclinic HfO₂(-111)", "note": "1s of N in benzotriazole, bonded to H, N and C; counted from free benzotriazole's N bonded to H, C and N; its sort is unchecked against measurements", "r²SCAN": 0.79, "HSE06": 0.84, "PBEsol": 0.7}, {"member": "fluorinated monoclinic HfO₂(-111), with 18.3 F per nm²", "note": "1s of N in benzotriazole, bonded to H, N and C; counted from free benzotriazole's N bonded to H, C and N; its sort is unchecked against measurements", "r²SCAN": 1.56, "HSE06": 1.62, "PBEsol": 1.45}, {"member": "hydroxylated monoclinic HfO₂(-111), with 2.3 terminal OH and 2.3 bridging OH per nm²", "note": "1s of N in benzotriazole, bonded to H, N and C; counted from free benzotriazole's N bonded to H, C and N; its sort is unchecked against measurements", "r²SCAN": -1.05, "HSE06": -1.03, "PBEsol": -1.09}], "agreement": {"margin": 0.1, "all methods": {"on_each_member's_sign": {"agree": 3, "disagree": 0}, "on_each_pair's_order": {"agree": 3, "disagree": 0}}, "HSE06 against r²SCAN": {"on_each_member's_sign": {"agree": 3, "disagree": 0}, "on_each_pair's_order": {"agree": 3, "disagree": 0}, "mean_difference": 0.0433, "mean_absolute_difference_as_percent_of_the_mean_size": 3.8, "mean_absolute_difference_in_changes_between_members_as_percent_of_their_mean_size": 1.5}, "PBEsol against r²SCAN": {"on_each_member's_sign": {"agree": 3, "disagree": 0}, "on_each_pair's_order": {"agree": 3, "disagree": 0}, "mean_difference": -0.08, "mean_absolute_difference_as_percent_of_the_mean_size": 7.1, "mean_absolute_difference_in_changes_between_members_as_percent_of_their_mean_size": 2.7}}}, {"quantity": "shift from free benzotriazole's C bonded to H and 2 C, in eV", "methods_and_checks": ["Plane-wave PAW DFT in VASP 6.6.1, as the difference of total energies with and without a core hole, corrected on a surface for the hole's periodic images. Each functional takes the same structure, which r²SCAN+rVV10 in our DFT code relaxed, mostly from a learned potential's proposal. Each element's binding energies are tied to one measured line, so the functionals' agreement on their size shows little, and it's their changes between members that test them. The runs have a frozen core, and on our test molecules r²SCAN's 2p shifts of Al, Si, P and S were on average 6 to 7% larger than all-electron PySCF's, by up to 0.6 eV, and some metals' were off by as large a share or more. A small shift whose initial- and final-state parts nearly cancel can be off by a larger one. A member with unlike atoms of an element gives the sort that its note names. Unless the quantity names an element, that atom can be of another element from one member to the next, as the one that binds comes first. Outside metals each face has its own zero, its vacuum level, so a change of binding energy between faces includes that of their potentials, and spectra wouldn't show it as it stands. Members can differ in their site and coverage, and their own records have the known errors."], "members": [{"member": "bare monoclinic HfO₂(-111)", "note": "1s of C in benzotriazole, bonded to H and 2 C; counted from free benzotriazole's C bonded to H and 2 C (the mean of 4 such atoms, at 290.61 eV in r²SCAN, which lie from 290.48 to 290.77); its own record has a doubt; its sort is unchecked against measurements. Its energy was slow to settle, probably as electrons drifted into a level that the hole pulls down, so every functional's value may include some or all of that transfer.", "HSE06": 0.31, "PBEsol": 0.19}, {"member": "fluorinated monoclinic HfO₂(-111), with 18.3 F per nm²", "note": "1s of C in benzotriazole, bonded to H and 2 C; counted from free benzotriazole's C bonded to H and 2 C (the mean of 4 such atoms, at 290.61 eV in r²SCAN, which lie from 290.48 to 290.77); its sort is unchecked against measurements", "r²SCAN": 1.08, "HSE06": 1.1, "PBEsol": 1.0}, {"member": "hydroxylated monoclinic HfO₂(-111), with 2.3 terminal OH and 2.3 bridging OH per nm²", "note": "1s of C in benzotriazole, bonded to H and 2 C; counted from free benzotriazole's C bonded to H and 2 C (the mean of 4 such atoms, at 290.61 eV in r²SCAN, which lie from 290.48 to 290.77); its sort is unchecked against measurements", "r²SCAN": -0.23, "HSE06": -0.2, "PBEsol": -0.28}]}, {"quantity": "shift from the substrate's own line, of a surface atom that the species has changed, in eV", "methods_and_checks": ["Plane-wave PAW DFT in VASP 6.6.1, as the difference of total energies with and without a core hole, corrected on a surface for the hole's periodic images. Each functional takes the same structure, which r²SCAN+rVV10 in our DFT code relaxed, mostly from a learned potential's proposal. Each element's binding energies are tied to one measured line, so the functionals' agreement on their size shows little, and it's their changes between members that test them. The runs have a frozen core, and on our test molecules r²SCAN's 2p shifts of Al, Si, P and S were on average 6 to 7% larger than all-electron PySCF's, by up to 0.6 eV, and some metals' were off by as large a share or more. A small shift whose initial- and final-state parts nearly cancel can be off by a larger one. A member with unlike atoms of an element gives the sort that its note names. Unless the quantity names an element, that atom can be of another element from one member to the next, as the one that binds comes first. Outside metals each face has its own zero, its vacuum level, so a change of binding energy between faces includes that of their potentials, and spectra wouldn't show it as it stands. Members can differ in their site and coverage, and their own records have the known errors."], "members": [{"member": "bare monoclinic HfO₂(-111)", "note": "4f7/2 of surface Hf bonded to 6 O, and to N of the species; its sort is unchecked against measurements", "r²SCAN": 0.12, "HSE06": 0.14, "PBEsol": 0.11}, {"member": "fluorinated monoclinic HfO₂(-111), with 18.3 F per nm²", "note": "4f7/2 of surface Hf bonded to 3 O and 4 F, and to N of the species; its sort is unchecked against measurements", "r²SCAN": 0.72, "HSE06": 0.74, "PBEsol": 0.69}, {"member": "hydroxylated monoclinic HfO₂(-111), with 2.3 terminal OH and 2.3 bridging OH per nm²", "note": "4f7/2 of surface Hf bonded to 6 O, and to N of the species; its sort is unchecked against measurements", "r²SCAN": 0.11, "HSE06": 0.13, "PBEsol": 0.1}], "agreement": {"margin": 0.1, "all methods": {"on_each_member's_sign": {"agree": 2, "disagree": 0, "too_close_to_tell": 1}, "on_each_pair's_order": {"agree": 2, "disagree": 0, "too_close_to_tell": 1}}, "HSE06 against r²SCAN": {"on_each_member's_sign": {"agree": 3, "disagree": 0}, "on_each_pair's_order": {"agree": 2, "disagree": 0, "too_close_to_tell": 1}, "mean_difference": 0.02, "mean_absolute_difference_as_percent_of_the_mean_size": 6.3, "mean_absolute_difference_in_changes_between_members_as_percent_of_their_mean_size": 0.0}, "PBEsol against r²SCAN": {"on_each_member's_sign": {"agree": 2, "disagree": 0, "too_close_to_tell": 1}, "on_each_pair's_order": {"agree": 2, "disagree": 0, "too_close_to_tell": 1}, "mean_difference": -0.0167, "mean_absolute_difference_as_percent_of_the_mean_size": 5.3, "mean_absolute_difference_in_changes_between_members_as_percent_of_their_mean_size": 3.3}}}]}